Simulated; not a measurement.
{"formula": "BaSr2V2O8", "space_group": "R-3m", "property": "surface energy and band edges", "of": {"face": "(0 1 -1 5)", "termination": "3 O, with O at 0.70 Å beneath it as cut"}, "method": {"name": "r²SCAN on a slab, with HSE06 for the band edges that are marked so", "program": "dft", "known_error": "In our tests on ten faces, ionisation energies were on average 0.4 eV off in HSE06 and 0.8 in r²SCAN, and up to 1.1 and 1.7 too low (MgO), and seven faces' affinities 0.3 and 0.4 eV off on average, and up to 0.9 and 1.2; the surface energy is untested."}, "notes": ["The band edges are the crystal's own, and leave out the face's states in the gap.", "The cut breaks 16.6 Sr–O (2.50 to 2.87 Å) and 6.7 Ba–O (2.71 to 3.27 Å) bonds per nm², for the two new faces together.", "The slab is bare and stoichiometric. A learned potential (PET-OMat) chose its cut and starting positions, from which r²SCAN relaxed it, with its middle held. A reconstruction may have been missed.", "The remaining notes are on the crystal's structure and ground state.", "In our tests on thirteen oxides of pentavalent V, the gap in r²SCAN was from 13% narrower than the measured one to 30% wider, and more often wider."], "caution": "Some of these results are doubtful; see the notes after them.", "values": {"surface_energy_J_per_m2": 0.67, "ionisation_energy_eV": 6.9, "electron_affinity_eV": 2.78, "ionisation_energy_hse06_eV": 7.62, "electron_affinity_hse06_eV": 2.3, "gap_at_face_eV": 3.92, "filled_surface_states_above_valence_top_eV": 0.2, "tensile_surface_stress_averaged_over_directions_N_per_m": 0.8, "outer_atoms_move_out_from_slab_middle_A": {"O": {"least": -0.13, "greatest": -0.03}}}, "structure": {"cell": {"a": 5.651, "c": 20.487}, "sites": [["Ba", "3a", 0, 0, 0], ["Sr", "6c", 0, 0, 0.2036], ["V", "6c", 0, 0, 0.4091], ["O", "6c", 0, 0, 0.3258], ["O", "18h", 0.164, 0.836, 0.562]], "relaxed_in": "r²SCAN", "starting_structure": "a calculated one, made by putting other elements into a structure from the Materials Project or the Crystallography Open Database and relaxing it with the learned potential PET-OMat", "slab": {"atoms": 78, "thickness_A": 18.8, "surface_cell": {"a": 5.65, "b": 11.01, "gamma": 75.1}}}, "ground_state": {"method": "r²SCAN", "program": "dft", "energy_above_hull_meV_per_atom": 0, "magnetic_order": "none"}, "notes_on_the_results": {"notes": ["Relaxed in a learned potential, the crystal itself gains a little by distorting, which may have lowered this surface energy by up to 0.06 J/m²."]}, "run_times": {"this_property": ["The learned potential PET-OMat, first guess at the structure, which DFT may not use (13 atoms): 8 s on 4 vCPUs (Intel Xeon).", "The learned potential PET-OMat, screening and relaxations of candidate slabs, 3 runs (at most 128 atoms): from 2.1 min (1 face) to 8.1 min (14 faces) on 16 vCPUs (AMD EPYC), summing to 13 min.", "r²SCAN relaxation in a fixed cell, 5 runs (cell with vacuum): from 11 s (39 atoms, 9 k-points, 5 steps) to 96 s (130 atoms, 6 k-points, 6 steps) on 16 vCPUs (AMD EPYC), summing to 3.6 min.", "r²SCAN relaxation in a fixed cell (26 atoms, 9 k-points, cell with vacuum, 4 steps): 21 s on 4 vCPUs (AMD EPYC).", "r²SCAN single point, 6 runs (cell with vacuum): from 16 s (52 atoms, 9 k-points) to 66 s (130 atoms, 6 k-points) on 16 vCPUs (AMD EPYC), summing to 3.0 min.", "r²SCAN single point, 6 runs: from 7 s (13 atoms, 4×4×4 k-mesh) to 28 s (39 atoms, 16 k-points, cell with vacuum) on 4 vCPUs (AMD EPYC), summing to 93 s.", "r²SCAN single point with band energies, 3 runs (cell with vacuum): from 17 s (39 atoms, 16 k-points, bands at 12 k-points) to 2.2 min (130 atoms, 6 k-points, bands at 17 k-points) on 16 vCPUs (AMD EPYC), summing to 3.6 min.", "r²SCAN single point with band energies, 2 runs (13 atoms, bands at 1 k-point): 6 s (36 k-points) and 6 s (49 k-points) on 4 vCPUs (AMD EPYC).", "HSE06 single point with band energies (13 atoms, 36 k-points, bands at 3 k-points): 16 s on 16 vCPUs (AMD EPYC).", "HSE06 single point, 3 runs (cell with vacuum): from 20 s (26 atoms, 9 k-points) to 2.1 min (78 atoms, 4 k-points) on 16 vCPUs (AMD EPYC), summing to 4.3 min.", "Together these used 7.5 vCPU-hours.", "These runs were for 3 cuts of its faces together."]}}